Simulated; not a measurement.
{"formula": "Cs2Ce2SnS6", "space_group": "C2/m", "property": "Bader charges", "method": {"name": "r²SCAN+rVV10, with Bader's analysis of the density", "program": "our DFT code", "known_error": "In our tests on over 100 crystals, our DFT code's and VASP's mean charges of an element differed by 0.01 e in the median, and by about 0.3 e at most, in perchlorates, where our DFT code's match a calculation with all the electrons."}, "notes": ["A Bader charge is not an oxidation state: in a salt it's usually smaller, and in an alloy it also counts how the atoms share the space.", "Our own script averages the atoms' charges, and gives any maximum of the density on a bond between two like atoms of a non-metal or metalloid to those atoms.", "The values leave out spin–orbit coupling.", "The remaining notes are on the crystal's structure and ground state.", "r²SCAN leaves the 4f electron of trivalent Ce at the Fermi level, which can make an insulator a metal. A partly filled 4f shell has several states in r²SCAN, and a calculation can end in one that is up to 0.1 eV per atom above the lowest."], "caution": "The crystal's structure or ground state is in some doubt; see the notes after the results.", "values": {"mean_charges_e": {"Cs": 0.82, "Ce": 1.96, "Sn": 1.13, "S": -1.11}, "mean_basin_volumes_Å3": {"Cs": 38.1, "Ce": 18.8, "Sn": 22.3, "S": 33.3}}, "structure": {"cell": {"a": 7.143, "b": 12.38, "c": 8.352, "beta": 105.47}, "sites": [["Cs", "4g", 0, 0.1607, 0], ["Ce", "4h", 0, 0.3341, 0.5], ["Sn", "2c", 0, 0, 0.5], ["S", "4i", 0.2896, 0, 0.3213], ["S", "8j", 0.2284, 0.1742, 0.678]], "relaxed_in": "r²SCAN+rVV10", "starting_structure": "a calculated one from the Alexandria database"}, "ground_state": {"method": "r²SCAN+rVV10", "program": "our DFT code", "energy_above_hull_meV_per_atom": 89, "magnetic_order": "none"}, "notes_on_the_results": {"notes": ["The basins leave out 6% of the cell, where the density is under 0.001 electrons per bohr³.", "The remaining notes are on the crystal's structure and ground state.", "In r²SCAN+rVV10, a gap as narrow as this crystal's is often half the real one, or less.", "Its Ce comes out tetravalent, with no moment, which is doubtful in a compound without N, O, F or Cl: in our tests Ce was trivalent in all 30 such compounds that had a gap and a measured structure, though most of their formulas ask for that. So the real crystal, if it exists, may have moments on Ce, and then a narrower gap or none, whatever the method's usual error."]}, "run_times": {"this_property": ["Our DFT code, r²SCAN+rVV10 single point with Bader charges (11 atoms, 108 k-points): 15 s on 16 vCPUs (AMD EPYC)."]}}